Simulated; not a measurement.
{"formula": "SrDy2S4", "space_group": "Pnma", "property": "dielectric response", "method": {"name": "r²SCAN perturbation theory, at 0 K", "program": "our DFT code", "known_error": "In our tests against measurements, in r²SCAN, electronic permittivities of main-group and closed-shell compounds were typically 4% too high (65 crystals), and static ones under 20 were 4% off (85, mostly measured at room temperature), but no tested crystal had 4f in the core without being an oxide."}, "notes": ["The indices and the reflectance, at normal incidence, hold well below the gap and above the vibrations, and the polarisability is by Clausius and Mossotti's relation. A single permittivity is a mean over directions, and the single index and the reflectance follow from the mean electronic permittivity. The principal indices are listed lowest first, and the birefringence is their spread.", "Tensors have x along a and y in the plane of a and b, and a Born tensor is that of the atom at its site's listed position, with a row for each direction of the field. An element's sites are numbered in the structure's order.", "The listed frequencies are harmonic, at Γ and transverse, with each degenerate set given once. Stability away from Γ wasn't calculated.", "The remaining notes are on the crystal's structure and ground state.", "Dy is calculated as trivalent, with its 4f electrons held in the core, so their moment and levels are left out. Its PAW file is pslibrary's, regenerated with an added f projector that was set by agreement with VASP.", "The gap in r²SCAN is usually too narrow, but the 4f levels that are left out, above all Pr's and Tb's, can really lie inside a wide gap, and make the real one narrower still."], "values": {"static_permittivity": 16.0, "electronic_permittivity": 5.53, "ionic_permittivity": 10.4, "refractive_index": 2.35, "principal_refractive_indices": [2.306, 2.367, 2.383], "birefringence": 0.077, "reflectance_below_the_gap": 0.163, "electronic_polarisability_Å3_per_formula_unit": 24.7, "static_permittivity_tensor": [[17.1, 0, 0], [0, 15.9, 0], [0, 0, 14.9]], "electronic_permittivity_tensor": [[5.32, 0, 0], [0, 5.68, 0], [0, 0, 5.6]], "born_charges_e": [{"site": "Sr", "mean": 2.6, "tensor": [[2.81, 0, 0.02], [0, 2.39, 0], [0.11, 0, 2.62]]}, {"site": "Dy1", "mean": 3.91, "tensor": [[3.31, 0, -0.21], [0, 4.17, 0], [-0.07, 0, 4.25]]}, {"site": "Dy2", "mean": 3.82, "tensor": [[3.42, 0, -0.41], [0, 4.38, 0], [-0.28, 0, 3.66]]}, {"site": "S1", "mean": -2.53, "tensor": [[-2.32, 0, -0.07], [0, -2.79, 0], [0.08, 0, -2.49]]}, {"site": "S2", "mean": -2.6, "tensor": [[-2.96, 0, -0.09], [0, -2.78, 0], [-0.1, 0, -2.06]]}, {"site": "S3", "mean": -2.56, "tensor": [[-2.28, 0, 0.07], [0, -2.78, 0], [-0.04, 0, -2.63]]}, {"site": "S4", "mean": -2.64, "tensor": [[-1.99, 0, 0.49], [0, -2.59, 0], [0.62, 0, -3.34]]}], "infrared_active_frequencies_cm-1": [41, 53, 58, 63, 73, 90, 94, 99, 110, 121, 132, 134, 141, 141, 185, 186, 190, 192, 204, 205, 213, 223, 239, 240, 241, 260, 279, 281, 297, 301, 331, 334], "permittivity_that_each_adds": [0.54, 0.01, 0.02, 0.09, 0.02, 0.01, 0.09, 0.71, 0.68, 0.26, 0.12, 0.25, 0.17, 0.01, 1.96, 3.34, 0.01, 0.0, 1.18, 0.1, 0.0, 0.13, 0.03, 0.45, 0.01, 0.15, 0.01, 0.01, 0.0, 0.0, 0.0, 0.06], "other_optical_frequencies_cm-1": [41, 48, 51, 56, 63, 64, 69, 72, 79, 79, 82, 86, 86, 87, 99, 104, 117, 117, 125, 136, 139, 148, 153, 185, 192, 195, 195, 199, 211, 213, 215, 217, 220, 220, 221, 222, 226, 227, 237, 237, 237, 253, 259, 261, 285, 285, 305, 339, 348], "highest_polar_longitudinal_frequency_cm-1": 352}, "structure": {"cell": {"a": 12.018, "b": 3.986, "c": 14.331}, "sites": [["Sr", "4c", 0.2421, 0.25, 0.1619], ["Dy", "4c", 0.0674, 0.25, 0.3897], ["Dy", "4c", 0.0813, 0.25, 0.8992], ["S", "4c", 0.0859, 0.25, 0.5783], ["S", "4c", 0.2929, 0.25, 0.8259], ["S", "4c", 0.3704, 0.25, 0.5272], ["S", "4c", 0.4767, 0.25, 0.284]], "relaxed_in": "r²SCAN", "starting_structure": "a calculated one from the Materials Project"}, "ground_state": {"method": "r²SCAN", "program": "our DFT code", "energy_above_hull_meV_per_atom": 0, "magnetic_order_without_4f_moments": "none"}, "notes_on_the_results": {"notes": ["Of the 10.4 that the ions add to the mean permittivity, 3.34 comes from the vibration at 186 cm⁻¹ (kinetic energy 77% S and 17% Dy), 1.96 from that at 185 cm⁻¹ (76% S and 23% Dy) and 1.18 from that at 204 cm⁻¹ (85% S and 14% Dy). The lowest vibration that adds 0.1 or more is at 41 cm⁻¹ (68% Dy and 25% S), and adds 0.54. The polar vibrations' mean frequency, weighted by what each adds and taken over inverse squares, is 118 cm⁻¹.", "The lowest optical vibration's kinetic energy is 69% Dy, 20% S and 10% Sr, and the highest one's 93% S.", "The structure's symmetry forbids piezoelectricity."]}, "run_times": {"this_property": ["Our DFT code, r²SCAN DFPT Γ-point phonons, permittivity and Born charges with their ground state (28 atoms, 24 k-points, 160-point k-mesh for the field's response in a reduced basis): 38 min on 16 vCPUs (Intel Xeon)."]}}